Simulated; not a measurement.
{"formula": "Ca4Mg3H14", "space_group": "P-62m", "property": "piezoelectric response", "method": {"name": "r²SCAN, from the Berry phases and stresses of strained cells, the Born charges and the vibrations at Γ, at 0 K", "program": "dft", "known_error": "In our tests of r²SCAN on three crystals like wurtzite, d₃₃ was 2 to 20% from the measured one, and a soft crystal's coefficients, or those whose electrons' and atoms' parts largely cancel, can be much further off."}, "notes": ["The H nuclei's zero-point motion is left out, and can change the response greatly where a hydrogen bond is short or a group of atoms turns easily.", "The coefficients are the independent ones of one domain, in Voigt's notation, with x along a and y in the plane of a and b. e is for a held strain, and d for a free crystal. Both change sign in the inverted crystal.", "The remaining notes are on the crystal's structure and ground state.", "The gap in r²SCAN is typically 20 to 30% too narrow, by our tests."], "structure": {"cell": {"a": 6.208, "c": 6.859}, "sites": [["Ca", "2c", "1/3", "2/3", 0], ["Ca", "2e", 0, 0, 0.2334], ["Mg", "3g", 0.4419, 0, 0.5], ["H", "2d", "1/3", "2/3", 0.5], ["H", "3f", 0.7372, 0, 0], ["H", "3g", 0.7691, 0, 0.5], ["H", "6i", 0.3883, 0, 0.2247]], "relaxed_in": "r²SCAN", "starting_structure": "a calculated one from the Materials Project"}, "values": {"largest_longitudinal_e_C_per_m2": 0.58, "largest_longitudinal_d_pC_per_N": 8.5, "largest_shear_d_pC_per_N": 16.9, "size_of_hydrostatic_d_pC_per_N": 0.0, "largest_longitudinal_g_mV_m_per_N": 62.5, "largest_thickness_coupling_k2_percent": 2.8, "largest_shear_thickness_coupling_k2_percent": 7.3, "largest_clamped_film_e31f_C_per_m2": 0.74, "largest_harvesting_figure_GPa": 4.2, "e_C_per_m2": {"e11": -0.58}, "d_pC_per_N": {"d11": -8.5}, "elastic_constants_GPa": {"C11": 93.3, "C12": 24.3, "C13": 32.2, "C33": 86.8, "C44": 40.6}}, "ground_state": {"method": "r²SCAN", "program": "dft", "energy_above_hull_meV_per_atom": 1, "magnetic_order": "none"}, "notes_on_the_results": {"notes": ["The longitudinal e is largest in size along a, at −0.58 C/m². Of that, −0.04 comes from the electrons with the atoms held, and −0.54 from the atoms' shifts, to which the vibration at 557 cm⁻¹ (92% H, by kinetic energy) gives −0.32.", "A plate's most nearly longitudinal thickness vibration has a coupling k² of up to 2.8%, with the plate's normal along a. Along it, the static permittivity with the cell held is 14.2, and the stiffness against stretching is 93 GPa. A shear thickness vibration's k² is up to 7.3%, with the normal along the lattice's [1 −1 0]. Its motion is along (x, y, z) = (0.50, 0.87, 0.00), with an e of 0.58 C/m² in size and a stiffness at zero field of 34.5 GPa. The static permittivity along that normal is 14.2.", "In a film that its substrate holds in the plane, the transverse coefficient e₃₁,f, which is the charge on its faces for a stretch in the plane, is up to 0.74 C/m² in size, with the film's normal along a. With that normal, e₃₁,f is +0.74 C/m² for a stretch along (x, y, z) = (0.00, 1.00, 0.00), against +0.20 for one across that. Of the +0.74, +0.05 comes from the electrons with the atoms held, and +0.69 from the atoms' shifts, to which the vibration at 557 cm⁻¹ (92% H, by kinetic energy) gives +0.41. The harvesting figure e₃₁,f²/ε is up to 4.2 GPa, with the normal along a, where the film's relative permittivity is 14.6.", "In size, the largest longitudinal d is 8.5 pC/N, along a. The largest voltage coefficient g of a plate with electrodes on its faces, which is d over the free crystal's permittivity, both along its normal, is 62.5 mV m/N, along a. The largest shear coefficient of any cut is 16.9 pC/N in size, with the field along the lattice's [1 −1 0], and the shear in a plane that contains the field. The crystal isn't polar, so an equal pressure on all sides gives no polarisation."]}, "run_times": {"this_property": ["r²SCAN DFPT Γ-point phonons, permittivity and Born charges with their ground state (21 atoms, 4×4×4 k-mesh, further k-points of its own for the field's response): 32 s on 16 vCPUs (AMD EPYC).", "r²SCAN single point with Berry-phase polarisation, 5 runs (21 atoms, 4×4×4 k-mesh): 10 to 16 s each on 4 vCPUs (AMD EPYC), summing to 62 s.", "Together these used 13 vCPU-minutes."]}}